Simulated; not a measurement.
{"formula": "AuSb2", "space_group": "Cmcm", "property": "Bader charges", "method": {"name": "r²SCAN+rVV10, with Bader's analysis of the density", "program": "our DFT code", "known_error": "In our tests on over 100 crystals, our DFT code's and VASP's mean charges of an element differed by 0.01 e in the median, and by about 0.3 e at most, in perchlorates, where our DFT code's match a calculation with all the electrons."}, "notes": ["Sites are numbered by element in the order of the structure's list, and are given only where an element's atoms differ by 0.05 e or more.", "A Bader charge is not an oxidation state: in a salt it's usually smaller, and in an alloy it also counts how the atoms share the space.", "Our own script averages the atoms' charges, and gives any maximum of the density on a bond between two like atoms of a non-metal or metalloid to those atoms.", "Electrons between the atoms, as in an electride, count as an atom's unless the density has a maximum there.", "The values leave out spin–orbit coupling."], "caution": "The crystal's structure or ground state is in some doubt; see the notes after the results.", "structure": {"cell": {"a": 4.106, "b": 12.387, "c": 5.813}, "sites": [["Au", "4c", 0, 0.1686, 0.25], ["Sb", "4c", 0, 0.5219, 0.25], ["Sb", "4c", 0, 0.8189, 0.25]], "relaxed_in": "r²SCAN+rVV10", "starting_structure": "a calculated one from the Alexandria database"}, "values": {"mean_charges_e": {"Au": -0.65, "Sb": 0.33}, "charges_of_unlike_sites_e": {"Sb1": 0.24, "Sb2": 0.41}, "mean_basin_volumes_Å3": {"Au": 23.9, "Sb": 25.0}}, "ground_state": {"method": "r²SCAN+rVV10", "program": "our DFT code", "energy_above_hull_meV_per_atom": 42, "magnetic_order": "none"}, "notes_on_the_results": {"notes": ["The remaining notes are on the crystal's structure and ground state.", "The crystal lies 42 meV per atom above another structure of this formula, a measured one (COD 9016730) in space group Pa-3."]}, "run_times": {"this_property": ["Our DFT code, r²SCAN+rVV10 single point with Bader charges (6 atoms, 576 k-points): 30 s on 4 vCPUs (Intel Xeon)."]}}